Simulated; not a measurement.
{"formula": "ZrI2", "space_group": "P2_1/m", "property": "spin–orbit splittings at the band edges", "method": {"name": "r²SCAN with spin–orbit coupling", "program": "dft", "known_error": "In our tests on 11 semiconductors with no atom heavier than tellurium, r²SCAN's split-off energies were typically 5% under the measured ones (in Carrier and Wei, arXiv:cond-mat/0403409), while its gaps are usually too narrow, and its spin splittings have had only one test against measurement (Sakano et al., arXiv:1205.3005)."}, "notes": ["The bands, and so the gap, were made self-consistent with spin–orbit coupling, with no atom moved.", "The crystal has an inversion, which with time reversal keeps every level twofold, so no band's spins are split.", "Coordinates of k are in the reciprocal axes of the conventional cell."], "caution": "The crystal's structure or ground state is in some doubt; see the notes after the results.", "values": {"r²SCAN_gap_without_the_coupling_eV": 0.28, "r²SCAN_gap_with_the_coupling_eV": 0.28, "valence_top_at": "near k = (0, 0.15, 0)", "conduction_bottom_at": "near k = (0.5, 0.14, −0.01)", "valence_spin_splitting_meV": 0, "valence_spin_splitting_coefficient_α_eV_Å": 0, "conduction_spin_splitting_meV": 0, "conduction_spin_splitting_coefficient_α_eV_Å": 0}, "measured": ["Measured: band gap 0.1 eV (α (β-MoTe2 type), approximate, electrical)."], "structure": {"cell": {"a": 6.863, "b": 3.75, "c": 15.07, "beta": 95.69}, "sites": [["Zr", "2e", 0.1866, 0.25, 0.497], ["Zr", "2e", 0.6877, 0.25, 0.0034], ["I", "2e", 0.1032, 0.25, 0.1092], ["I", "2e", 0.3877, 0.25, 0.8533], ["I", "2e", 0.5547, 0.25, 0.3908], ["I", "2e", 0.9494, 0.25, 0.6466]], "relaxed_in": "r²SCAN+rVV10", "starting_structure": "a measured one from the Crystallography Open Database"}, "ground_state": {"method": "r²SCAN+rVV10", "program": "dft", "energy_above_hull_meV_per_atom": 0, "magnetic_order": "none"}, "notes_on_the_results": {"notes": ["Without the coupling, neither edge is a threefold level that lies clear of the other bands, so no split-off energy is given.", "The remaining notes are on the crystal's structure and ground state.", "In r²SCAN+rVV10, a gap as narrow as this crystal's is often half the real one, or less."]}, "run_times": {"this_property": ["r²SCAN single point, 2 runs (12 atoms): 16 s (24 k-points) and 30 s (100 k-points) on 4 vCPUs (AMD EPYC).", "r²SCAN single point with band energies (12 atoms, 60 k-points, bands at 126 k-points): 21 s on 16 vCPUs (AMD EPYC).", "r²SCAN single point with band energies, 2 runs (12 atoms, 60 k-points): 29 s (bands at 24 k-points) and 29 s (bands at 15 k-points) on 4 vCPUs (AMD EPYC).", "r²SCAN+SOC single point with band energies (12 atoms, 40 k-points, with a search for the band edges over many further k-points): 42 s on 16 vCPUs (AMD EPYC).", "Together these used 24 vCPU-minutes."]}}